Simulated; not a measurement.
{"formula": "Ac4O2Se3F2", "space_group": "P-3m1", "property": "spin–orbit splittings at the band edges", "method": {"name": "r²SCAN with spin–orbit coupling", "program": "dft", "known_error": "In our tests on 11 semiconductors with no atom heavier than tellurium, r²SCAN's split-off energies were typically 5% under the measured ones (in Carrier and Wei, arXiv:cond-mat/0403409), while its gaps are usually too narrow, and its spin splittings have had only one test against measurement (Sakano et al., arXiv:1205.3005)."}, "notes": ["The bands, and so the gap, were made self-consistent with spin–orbit coupling, with no atom moved.", "The crystal has an inversion, which with time reversal keeps every level twofold, so no band's spins are split.", "The remaining notes are on the crystal's structure and ground state.", "The gap in r²SCAN is typically 20 to 30% too narrow, by our tests.", "With spin–orbit coupling a gap in r²SCAN is usually too narrow, so it needn't be nearer the real one than the gap without."], "values": {"r²SCAN_gap_without_the_coupling_eV": 2.8, "r²SCAN_gap_with_the_coupling_eV": 2.63, "valence_top_at": "A", "conduction_bottom_at": "Γ", "valence_spin_splitting_meV": 0, "valence_spin_splitting_coefficient_α_eV_Å": 0, "conduction_spin_splitting_meV": 0, "conduction_spin_splitting_coefficient_α_eV_Å": 0}, "structure": {"cell": {"a": 4.325, "c": 15.806}, "sites": [["Ac", "2d", "1/3", "2/3", 0.1344], ["Ac", "2d", "1/3", "2/3", 0.5985], ["O", "2d", "1/3", "2/3", 0.443], ["Se", "1a", 0, 0, 0], ["Se", "2c", 0, 0, 0.269], ["F", "2d", "1/3", "2/3", 0.8654]], "relaxed_in": "r²SCAN", "starting_structure": "a calculated one from the Alexandria database"}, "ground_state": {"method": "r²SCAN", "program": "dft", "energy_above_hull_meV_per_atom": 8, "magnetic_order": "none"}, "notes_on_the_results": {"notes": ["Without the coupling, neither edge is a threefold level that lies clear of the other bands, so no split-off energy is given."]}, "run_times": {"this_property": ["r²SCAN+SOC single point with band energies (11 atoms, 54 k-points, with a search for the band edges over many further k-points): 99 s on 16 vCPUs (AMD EPYC)."]}}